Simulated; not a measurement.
{"formula": "Y2(SO4)3", "space_group": "R-3c", "property": "surface energy and band edges", "of": {"face": "(0 1 -1 2)", "termination": "O, with SO2 at 1.23 Å beneath it as cut"}, "method": {"name": "r²SCAN on a slab, with HSE06 for the band edges that are marked so", "program": "dft", "known_error": "In our tests on ten faces, ionisation energies were on average 0.4 eV off in HSE06 and 0.8 in r²SCAN, and up to 1.1 and 1.7 too low (MgO), and seven faces' affinities 0.3 and 0.4 eV off on average, and up to 0.9 and 1.2; the surface energy is untested."}, "notes": ["The band edges are the crystal's own, and leave out the face's states in the gap.", "The cut breaks 4.6 Y–O (2.23 Å) bonds per nm², for the two new faces together.", "The slab is bare and stoichiometric. A learned potential (PET-OMat) chose its cut and starting positions, from which r²SCAN relaxed it, with its middle held. A reconstruction may have been missed.", "The remaining notes are on the crystal's structure and ground state.", "The gap in r²SCAN is typically 20 to 30% too narrow, by our tests."], "caution": "Some of these results are doubtful; see the notes after them.", "values": {"surface_energy_J_per_m2": 0.49, "ionisation_energy_eV": 8.43, "electron_affinity_eV": 1.85, "ionisation_energy_hse06_eV": 9.33, "electron_affinity_hse06_eV": 1.55, "gap_at_face_eV": 5.78, "filled_surface_states_above_valence_top_eV": 0.6, "empty_surface_states_below_conduction_bottom_eV": 0.21, "tensile_surface_stress_averaged_over_directions_N_per_m": 0.6, "outer_atoms_move_out_from_slab_middle_A": {"O": -0.06}}, "structure": {"cell": {"a": 9.215, "c": 23.733}, "sites": [["Y", "12c", 0, 0, 0.1433], ["S", "18e", 0.2844, 0, 0.25], ["O", "36f", 0.0278, 0.207, 0.2], ["O", "36f", 0.0308, 0.2158, 0.908]], "relaxed_in": "r²SCAN", "starting_structure": "a calculated one from the Materials Cloud three-dimensional crystals database, as copied in the data set Massive Atomic Diversity", "slab": {"atoms": 102, "thickness_A": 19.9, "surface_cell": {"a": 9.22, "b": 9.53, "gamma": 90.0}}}, "ground_state": {"method": "r²SCAN", "program": "dft", "energy_above_hull_meV_per_atom": 0, "magnetic_order": "none"}, "notes_on_the_results": {"notes": ["The gap is wider than any in our tests, so the band edges may be off by more than in those.", "The surface stress isn't converged with thickness: a thinner slab gives 0.3 N/m."]}, "run_times": {"this_property": ["The learned potential PET-OMat, first guess at the structure, which DFT may not use (34 atoms): 13 s on 4 vCPUs (AMD EPYC).", "The learned potential PET-OMat, screening and relaxations of candidate slabs, 4 runs: from 4.1 min (at most 128 atoms, 1 face) to 16 min (at most 200 atoms, 5 faces) on 16 vCPUs (AMD EPYC), summing to 39 min.", "r²SCAN relaxation in a fixed cell (68 atoms, 4 k-points, cell with vacuum, 7 steps): 3.1 min on 4 vCPUs (Intel Xeon Platinum 8488C).", "r²SCAN single point, 2 runs: 46 s (34 atoms, 36 k-points) and 1.9 min (68 atoms, 9 k-points, cell with vacuum) on 4 vCPUs (Intel Xeon).", "r²SCAN relaxation in a fixed cell, 5 runs (4 k-points, cell with vacuum): from 28 s (68 atoms, 9 steps) to 2.4 min (170 atoms, 7 steps) on 16 vCPUs (AMD EPYC), summing to 6.1 min.", "r²SCAN single point, 8 runs (cell with vacuum): from 13 s (68 atoms, 4 k-points) to 99 s (170 atoms, 6 k-points) on 16 vCPUs (AMD EPYC), summing to 4.7 min.", "r²SCAN single point, 2 runs (34 atoms, 36 k-points): 29 to 32 s each on 4 vCPUs (AMD EPYC).", "r²SCAN single point with band energies, 3 runs (cell with vacuum): from 45 s (102 atoms, 9 k-points, bands at 6 k-points) to 3.2 min (170 atoms, 6 k-points, bands at 12 k-points) on 16 vCPUs (AMD EPYC), summing to 5.1 min.", "r²SCAN single point with band energies, 2 runs (34 atoms, bands at 1 k-point): 14 s (2×2×2 k-mesh) and 14 s (16 k-points) on 4 vCPUs (AMD EPYC).", "HSE06 single point with band energies (34 atoms, 2×2×2 k-mesh, bands at 2 k-points): 31 s on 16 vCPUs (AMD EPYC).", "HSE06 single point, 3 runs (cell with vacuum): from 53 s (68 atoms, 4 k-points) to 1.8 min (102 atoms, 2 k-points) on 16 vCPUs (AMD EPYC), summing to 4.4 min.", "Together these used 17 vCPU-hours.", "These runs were for 3 cuts of its faces together."]}}